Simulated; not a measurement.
{"formula": "Hf2MoIr", "space_group": "P4/mmm", "property": "relaxed structure and formation energy", "method": {"name": "r²SCAN", "program": "dft", "known_error": "On alloys and other crystals with few anions or none in our tests, it missed measured formation enthalpies by 0.05 eV per atom and volumes by 1.5% on average. Its competing phases and elements may have used any of our builds. Put on one zero, their energies agreed within 0.13 meV per atom in nine of ten, but about one magnetic run in fifty ended in another state."}, "notes": ["A learned potential took the relaxation's first steps, and DFT finished it. No distortion of lower symmetry was looked for, except any that an order of spins or orbitals brings, so the crystal may be unstable against one.", "The values with spin–orbit coupling rest on a further run, with no atom moved. All the others leave it out.", "The hull is built from a list of measured and predicted phases of these elements, in the same method. Most of those were relaxed by a learned potential and then loosely by DFT, which in a few left the potential's cell as it was.", "In our tests the cohesive energies of 22 transition metals missed by 0.4 eV per atom on average, and a compound carries its elements' errors in proportion.", "The states at the Fermi level are averaged over about 0.1 eV.", "The formation energy is relative to hcp Hf, bcc Mo and fcc Ir."], "values": {"formation_energy_eV_per_atom": -0.587, "energy_above_hull_meV_per_atom": 65, "cohesive_energy_eV_per_atom": 6.96, "band_gap_eV": 0.0, "states_at_fermi_level_per_eV_per_atom": 0.75, "unenhanced_sommerfeld_coefficient_mJ_per_K2_per_mol_of_atoms": 1.76, "density_g_per_cm3": 15.15, "volume_Å3_per_atom": 17.68, "magnetic_order": "none", "formation_energy_with_spin_orbit_eV_per_atom": -0.593, "band_gap_with_spin_orbit_eV": 0.0, "states_at_fermi_level_with_spin_orbit_per_eV_per_atom": 0.72, "dimensions_of_bonding": 3, "is_polar": false, "nearest_neighbours_Å": {"Hf–Ir": 2.84, "Hf–Mo": 2.84}, "neighbours": {"Hf": "4 Mo at 2.84 Å, 4 Ir at 2.84 Å and 6 Hf (5 at 3.28 and 1 at 3.29 Å)", "Mo": "8 Hf at 2.84 Å, 4 Mo at 3.28 Å and 2 Ir at 3.28 Å", "Ir": "8 Hf at 2.84 Å, 4 Ir at 3.28 Å and 2 Mo at 3.28 Å"}, "lowest_mixture_of_other_formulas": [{"formula": "Hf3MoIr2", "space_group": "P-3m1", "share_of_atoms": 0.5, "formation_energy_eV_per_atom": -0.814, "structure_is_by_analogy": true}, {"formula": "Hf2Ir", "space_group": "Pnma", "share_of_atoms": 0.25, "formation_energy_eV_per_atom": -0.812, "structure_is_from": "OQMD"}, {"formula": "HfMo2", "space_group": "Fd-3m", "share_of_atoms": 0.25, "formation_energy_eV_per_atom": -0.166, "structure_is_from": "the Materials Project"}], "energy_above_that_mixture_meV_per_atom": 65}, "structure": {"cell": {"a": 3.281, "c": 6.569}, "sites": [["Hf", "2g", 0, 0, 0.2496], ["Mo", "1c", 0.5, 0.5, 0], ["Ir", "1d", 0.5, 0.5, 0.5]], "relaxed_in": "r²SCAN", "before_relaxation": {"source": "a calculated one from the Alexandria database", "space_group": "P4/mmm", "cell": {"a": 3.298, "c": 6.567}, "sites": [["Hf", "2g", 0, 0, 0.2499], ["Mo", "1c", 0.5, 0.5, 0], ["Ir", "1d", 0.5, 0.5, 0.5]]}}, "notes_on_the_results": {"notes": ["Another structure of this formula, one from the Materials Project in space group Fm-3m, lies 53 meV per atom below the crystal. That structure has a formation energy of −0.640 eV per atom and 17.4 Å³ per atom, and is listed with 4 atoms in its primitive cell. On its own mesh of k-points, that structure's gap is zero in r²SCAN.", "No lower state came from starting with parallel or opposed spins. The first, coarse run had moments, which died in the relaxation."]}, "run_times": {"relaxation_and_ground_state": ["The learned potential PET-MAD, first guess at the structure, which DFT may not use (4 atoms): 11 s on 4 vCPUs (Intel Xeon).", "r²SCAN single point, 11 runs: from 7 s (4 atoms, 432 k-points, spin-polarised, light settings) to 39 s (8 atoms, 216 k-points, spin-polarised, light settings) on 4 vCPUs, summing to 2.9 min.", "r²SCAN relaxation, 2 runs (4 atoms, 512 k-points, spin-polarised, 5 steps): 46 to 54 s each on 4 vCPUs (Intel Xeon).", "r²SCAN relaxation (4 atoms, 2,744 k-points, 5 steps): 24 s on 16 vCPUs (Intel Xeon).", "r²SCAN single point with band energies (4 atoms, 576 k-points, bands at 269 k-points): 13 s on 4 vCPUs (AMD EPYC).", "r²SCAN single point with density of states (4 atoms, 2,000 k-points): 32 s on 4 vCPUs (Intel Xeon).", "r²SCAN+SOC single point with density of states (4 atoms, 2,000 k-points): 29 s on 16 vCPUs (Intel Xeon).", "Together these used 36 vCPU-minutes."]}}